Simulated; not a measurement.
{"property": "capture of carriers at a defect's level", "host": "monoclinic HfO₂", "formula": "HfO2", "space_group": "P2_1/c", "defect": "C on a site of O next to an interstitial Li", "symbol": "C_O–Li_i", "level": "(+2/+1)", "lies_on": "site 1 of O's 2 kinds (4 Hf at a mean 2.20 Å in the crystal)", "series": ["Capture at the levels of C_O–Li_i in monoclinic HfO₂", "Capture at the (+2/+1) level of C_O in monoclinic HfO₂, alone and with a neighbouring defect", "Capture at the (+2/+1) level of Li_i in monoclinic HfO₂, alone and with a neighbouring defect"], "method": "Every value is calculated by DFT, and not measured, in our plane-wave PAW DFT code. Each is under its method's name: the screened hybrid HSE06; DD-r²SCAN, which is r²SCAN with a share of 1/ε∞ = 0.22 of unscreened exact exchange; the middle-range hybrid HISS; or plain r²SCAN, whose gap is too narrow. The cell has 144 sites, on r²SCAN's lattice, with one mean-value k-point and smooth cutoffs centred on 510 eV (HSE06 and HISS) and 540 eV (DD-r²SCAN and r²SCAN). Each charge's start came from a search of many sites, shapes and spins in r²SCAN and HSE06, on an earlier build. HSE06 relaxed those starts. To find two states that a downhill path joins, one charge's structure is then given the other charge and relaxed. Each method relaxed both states at those spins, and followed each along the line through the minima, with closed shells kept unpolarised. Lower electronic states were searched for at both minima's structures, and not at the other points. The points take a looser SCF tolerance than the default, which moved a test's energy by under 0.2 meV. Where the carrier leaves its orbital on the defect, the difference of the two curves is extended as a straight line. Levels have Kumagai and Oba's correction (Phys. Rev. B 89, 195205), and count from that method's own band edges. The ions beyond the cell are added, as a second vibration that a point charge displaces, to the relaxation energies, Huang–Rhys factors, light, barriers and cross-sections. Cross-sections follow Alkauskas, Yan and Van de Walle (Phys. Rev. B 90, 075202), on each method's anharmonic curves. All take HSE06's electron–phonon coupling with the bands within 26 meV of the edge, uncorrected for the cell's charge, and a point charge's Sommerfeld factor at HSE06's harmonic mean mass. That analysis is by our own code. There is no spin–orbit coupling, dispersion term, vibrational entropy or narrowing of the gap by vibrations.", "lab_check": {"result": "This kind missed most of the marks that were set before it was compared with measurements. Only its levels passed. The figures are HSE06's, mostly for Si, Ge and GaN, and no gate oxide or silicon nitride was checked.", "levels": "Passed in HSE06 and DD-r²SCAN, and missed in the other two. 55 of 57 were found, and missed by 0.13 eV on average (10% of the gap), and by up to 0.67. DD-r²SCAN's missed by 0.13, HISS's by 0.18 and r²SCAN's by 0.28. Differences within a host missed by 0.14 eV, which is 90% of their mean size, though those over 0.2 eV had the right sign in 93% of pairs. The only three in oxides (Ga₂O₃ and ZnO) were all about 0.4 eV too shallow (34 to 71% of their depth). HSE06's gaps of GaN and AlN are 8% too narrow, and the other hybrids' 5 to 16% too wide. Oxides' gaps may be further off.", "relaxation_energies": "Missed. 20 were too large by 0.17 eV on average (53% of the measured mean), as an offset and not a factor, and the other hybrids' were larger still. In GaN about 0.07 eV of that comes from how the measured ones are defined. Changes within a host were good to 28%, and those over 0.1 eV had the right sign in 96% of pairs. Ten phonon energies were 37% too low, largely as they leave out the ions beyond the cell.", "light": "Missed. All 16 energies were too low, by 0.45 eV on average (17%; DD-r²SCAN's missed by 12% and HISS's by 11%) and by up to 1.3 in ZnO, though changes over 0.2 eV within a host all had the right sign. Ten widths in GaN were within 11% on average, but their order was unreliable.", "cross_sections": "Missed badly. 30 of 44 got a value. The 16 that release under three times their relaxation energy were off by a median factor of 10, and by up to 10⁵. The other 14 were off by a median factor of about 6,000, and by up to 10¹⁰ or more, nearly all too low, as were all 7 at attractive centres.", "barriers": "Missed. The cross-sections' own had a value for only 11, which missed by 0.02 eV on average, or as much as their size. Of the 16 classical barriers on the curves, 8 were under 0.1 eV, and the rest were 0.12 to 2.3 eV. So a high barrier or a small cross-section here doesn't show that the real capture is slow."}, "known_error": "A random sample, of 69 levels of 25 defects, was repeated in HSE06 in a cell about twice as large, at one k-point. In gaps over 2 eV the levels moved by 0.3% of the gap on average, the relaxation energies by 1.5% of their mean and the barriers by 5% of theirs. In narrower gaps those were 1.3%, 7% and 27%, the last mostly in a few cases. Cross-sections typically moved under twofold, but at worst by over 10⁵ (in Ge). By the later, fuller set of those repeats, about one in nine distances between the minima, and one in seven Huang–Rhys factors, moved by 10% or more. Searching 26 crossings in all coordinates changed their barriers by about 20% of their mean, and lowered 5 by over 0.1 eV. In a small cell, VASP's HSE06 repeated 172 sums of the two relaxation energies to 0.3% of their mean in the wider gaps, and to 0.5% in the narrower. In one more it ended in another electronic state, and was 55% higher. A barrier that rests on an extended curve is rough. Searching 61 defects again, with three times the random moves, found a lower state at 7 of their 183 stable charges (4%).", "definitions": "Q is the mass-weighted distance along the straight line from the higher charge's minimum (x = 0) to the lower's (x = 1). A charge's relaxation energy is its energy at the other's structure above its own minimum. Its phonon energy is from the cell's curvature along Q about that minimum, and its Huang–Rhys factor counts the phonons in its relaxation. A barrier on the curves is the least classical energy at which the two states meet, with the carrier at its band's edge. Tunnelling or a crossing off the line can make a real activation energy far lower, and a repulsive centre's field adds to it. Marcus's is (released − λ)²/4λ, for the mean relaxation energy λ, where the two are within twofold. A capture is inverted if it releases more than the final charge's relaxation energy. Light's energies are vertical ones, between the level and that band's edge. They're given where they lie in the gap and both charges keep the carrier on the defect, and don't show that it glows. A width is at half height, for a Gaussian. It takes one vibration along the line for all those in the cell, and so is narrower than they would give wherever soft and stiff ones both take part. A cross-section is for direct capture by many phonons alone, into one final structure, and is the coefficient over √(3kT/m), with the density-of-states mass. It leaves out capture through excited or hydrogen-like states, other vibrations, Auger capture and light, so a real one can be far larger. The carrier is taken to be in its band, though many oxides trap holes by themselves. A host's atom between the sites, with an empty site beside it, has sometimes just swung aside by about 1 Å, with its bonds whole. A small v is a vacancy.", "notes_with_values_in_HSE06_unless_they_name_another_method": ["In this host HSE06 traps a hole with no defect, about 0.11 eV from its band's edge. So a defect binds one only by as much as its level is deeper than that.", "Some of these results are doubtful; see the notes after them."], "band_gap_eV": {"HSE06": 5.72, "DD-r²SCAN": 6.58, "HISS": 6.58, "r²SCAN": 4.59}, "level_above_valence_band_eV": {"HSE06": 2.53, "DD-r²SCAN": 3.04, "HISS": 3.14, "r²SCAN": 1.81}, "distance_between_the_minima_u½Å": {"HSE06": 2.82, "DD-r²SCAN": 2.85, "HISS": 2.85, "r²SCAN": 2.87}, "longest_move_of_an_atom_Å": {"HSE06": 0.16, "DD-r²SCAN": 0.16, "HISS": 0.15, "r²SCAN": 0.21}, "part_of_each_relaxation_energy_from_ions_beyond_the_cell_eV": 0.28, "states": [{"charge": 2, "net_spin_μB": 1, "structure_in_HSE06": "One C lies 0.52 Å from a 4-fold site of O, with 1 O at 1.44 Å, 4 Hf at 2.17 to 2.49 Å and 1 Li at 2.32 Å. One Li lies between the sites, with 4 O at 1.82 to 2.09 Å, 1 C at 2.32 Å and 3 Hf at 2.61 to 2.76 Å. Those two atoms are 2.32 Å apart. Of the host's other atoms, these have drawn apart: Hf–O from 2.05 to 2.76 Å.", "relaxation_energy_eV": {"HSE06": 1.17, "DD-r²SCAN": 1.21, "HISS": 1.25, "r²SCAN": 1.11}, "phonon_energy_meV": {"HSE06": 31, "DD-r²SCAN": 32, "HISS": 33, "r²SCAN": 30}, "Huang_Rhys_factor": {"HSE06": 32.0, "DD-r²SCAN": 32.0, "HISS": 33.0, "r²SCAN": 31.0}}, {"charge": 1, "net_spin_μB": 0, "structure_in_HSE06": "One C lies 0.44 Å from a 4-fold site of O, with 1 O at 1.59 Å, 4 Hf at 2.12 to 2.33 Å and 1 Li at 2.25 Å. One Li lies between the sites, with 5 O at 1.84 to 2.40 Å, 1 C at 2.25 Å and 5 Hf at 2.60 to 2.81 Å. Those two atoms are 2.25 Å apart.", "relaxation_energy_eV": {"HSE06": 1.17, "DD-r²SCAN": 1.21, "HISS": 1.25, "r²SCAN": 1.12}, "phonon_energy_meV": {"HSE06": 30, "DD-r²SCAN": 31, "HISS": 31, "r²SCAN": 29}, "Huang_Rhys_factor": {"HSE06": 32.0, "DD-r²SCAN": 33.0, "HISS": 34.0, "r²SCAN": 32.0}}], "electron_capture": {"reaction": "C_O–Li_i(+2) + e⁻ → C_O–Li_i(+1)", "centre": "attractive", "energy_released_eV": {"HSE06": 3.19, "DD-r²SCAN": 3.54, "HISS": 3.44, "r²SCAN": 2.78}, "Marcus's_barrier_eV": {"HSE06": 0.88, "DD-r²SCAN": 1.13, "HISS": 0.96, "r²SCAN": 0.62}, "emitted_light_eV": {"HSE06": 2.03, "DD-r²SCAN": 2.34, "HISS": 2.19, "r²SCAN": 1.66}, "its_width_at_0_K_eV": {"HSE06": 0.53, "DD-r²SCAN": 0.53, "HISS": 0.54, "r²SCAN": 0.51}, "absorbed_light_that_frees_the_carrier_eV": {"HSE06": 4.36, "DD-r²SCAN": 4.75, "HISS": 4.69, "r²SCAN": 3.88}, "doubts_on_the_cross_section": "An attractive centre often captures much faster through its hydrogen-like states.", "direct_multiphonon_cross_section_at_300_K_cm²": {"HSE06": 3.8e-23, "DD-r²SCAN": "under 1e-24", "HISS": 5e-24, "r²SCAN": 1.1e-20}, "in_HSE06": {"coupling_eV_per_u½Å": 0.0091, "coupling_taken_at": "C_O–Li_i(+1)", "Sommerfeld_factor_at_300_K": 21.0, "coefficient_at_300_K_cm³_per_s": 3.6e-16, "cross_section_cm²": {"150 K": 2.6e-24, "450 K": 7e-22}, "its_activation_energy_near_300_K_eV": 0.16}}, "hole_capture": {"reaction": "C_O–Li_i(+1) + h⁺ → C_O–Li_i(+2)", "centre": "repulsive", "energy_released_eV": {"HSE06": 2.53, "DD-r²SCAN": 3.04, "HISS": 3.14, "r²SCAN": 1.81}, "Marcus's_barrier_eV": {"HSE06": 0.4, "DD-r²SCAN": 0.69, "HISS": 0.71, "r²SCAN": 0.11}, "emitted_light_eV": {"HSE06": 1.36, "DD-r²SCAN": 1.83, "HISS": 1.88, "r²SCAN": 0.7}, "its_width_at_0_K_eV": {"HSE06": 0.52, "DD-r²SCAN": 0.53, "HISS": 0.54, "r²SCAN": 0.5}, "absorbed_light_that_frees_the_carrier_eV": {"HSE06": 3.69, "DD-r²SCAN": 4.24, "HISS": 4.38, "r²SCAN": 2.93}, "doubts_on_the_cross_section": "The coupling along the line is very weak, as it is where symmetry forbids it, so other vibrations, or a band just past the edge, may carry the capture.", "direct_multiphonon_cross_section_at_300_K_cm²": {"HSE06": 9.3e-24, "DD-r²SCAN": "under 1e-24", "HISS": "under 1e-24", "r²SCAN": 1e-20}, "in_HSE06": {"coupling_eV_per_u½Å": 0.0022, "coupling_taken_at": "C_O–Li_i(+2)", "Sommerfeld_factor_at_300_K": 0.0014, "coefficient_at_300_K_cm³_per_s": 6.1e-17, "cross_section_cm²": {"150 K": "under 1e-24", "450 K": 1.5e-22}, "its_activation_energy_near_300_K_eV": 0.17}}, "agreement_between_methods": {"the_level_lies": {"in the gap's lower half": "HSE06, DD-r²SCAN, HISS and r²SCAN"}, "the_lower_barrier_on_the_curves_is": {"the hole's": "HSE06, DD-r²SCAN, HISS and r²SCAN"}, "the_electron's_capture_is": {"inverted": "HSE06, DD-r²SCAN, HISS and r²SCAN"}, "the_hole's_capture_is": {"inverted": "HSE06, DD-r²SCAN, HISS and r²SCAN"}, "range_of_λ_among_the_hybrids_as_percent_of_its_mean": 7}, "atoms_in_HSE06": {"orbital_that_takes_the_carrier": "By Löwdin's projections at x = 0.5 and one k-point, which can make like atoms differ, it has 50% on C1 (mostly p), 13% on O1 (mostly p), 7% on Hf4 (mostly d) and 7% on Hf3 (mostly d), and 1% on the half of the atoms that is furthest from the defect.", "bonds_and_near_distances_that_change_most_Å_from_+2_to_+1": ["Hf4–Li1 2.977 → 2.797", "Hf4–C1 2.492 → 2.333", "C1–O1 1.436 → 1.589", "O6–Li1 2.547 → 2.399", "Hf6–O1 2.757 → 2.627", "Hf1–Li1 2.936 → 2.809"], "columns": "atom | place at x = 0, in Å from the defect's middle | move to x = 1, in Å | moments at x = 0 and 1, in μB | Bader charges likewise", "nearest_atoms": ["Li1 | -0.82 0.78 0.27 | 0.10 -0.06 0.11 | 0.01 0.00 | 0.88 0.87", "C1 | 0.82 -0.78 -0.27 | 0.07 0.03 0.06 | 0.47 0.00 | -0.69 -1.22", "O1 | -0.50 -0.99 -0.79 | -0.06 -0.02 -0.03 | 0.17 0.00 | -1.23 -1.21", "O2 | -1.94 2.18 0.60 | 0.03 -0.03 -0.02 | 0.00 0.00 | -1.41 -1.41", "O3 | -1.48 -0.33 1.61 | -0.02 -0.04 0.04 | 0.01 0.00 | -1.41 -1.41", "O4 | 0.78 1.80 -0.36 | 0.00 0.10 -0.05 | 0.05 0.00 | -1.44 -1.44", "Hf1 | -0.32 -1.99 1.13 | 0.05 0.02 -0.04 | 0.03 0.00 | 2.66 2.63", "Hf2 | 0.34 0.48 -2.05 | -0.02 0.00 0.06 | 0.02 0.00 | 2.65 2.65", "O5 | -1.52 1.35 -1.99 | 0.00 0.04 -0.04 | 0.00 0.00 | -1.38 -1.38", "Hf3 | 2.38 -2.31 -1.33 | -0.09 0.05 0.04 | 0.09 0.00 | 2.73 2.72", "O6 | 0.36 1.85 2.25 | -0.01 -0.03 -0.04 | 0.00 0.00 | -1.42 -1.42", "O7 | 0.79 -3.42 -0.26 | -0.01 -0.07 0.01 | 0.03 0.00 | -1.39 -1.40", "Hf5 | -3.26 0.74 1.38 | 0.02 0.00 0.00 | 0.00 0.00 | 2.76 2.76", "Hf6 | -2.85 -2.35 -1.29 | 0.06 0.02 0.01 | 0.00 0.00 | 2.76 2.76"]}, "curves_in_HSE06": {"columns": "x | Q in u½Å | the cell's energy in eV above its own minimum, of C_O–Li_i(+2) | of C_O–Li_i(+1). Brackets mark a point that the curve leaves out, as one charge's electrons are changing their state there or before it, and a dash one that wasn't obtained.", "points": ["-1.56 | -4.39 | 2.622 | (5.842)", "-1.17 | -3.30 | 1.417 | 4.218", "-0.78 | -2.21 | 0.613 | 2.837", "-0.39 | -1.10 | 0.148 | 1.715", "0.00 | 0.00 | 0.000 | 0.881", "0.25 | 0.70 | 0.058 | 0.494", "0.50 | 1.41 | 0.227 | 0.219", "0.75 | 2.11 | 0.504 | 0.055", "1.00 | 2.82 | 0.883 | 0.000", "1.40 | 3.94 | 1.693 | 0.140", "1.83 | 5.15 | 2.816 | 0.601", "2.26 | 6.37 | (4.063) | 1.402", "2.71 | 7.65 | – | 2.603"]}, "host_crystal": {"primitive_cell_Å": ["5.1136 0.0000 -0.0068", "0.0000 5.1816 0.0000", "-0.8647 0.0000 5.2237"], "supercell_matrix": [[-1, 2, -1], [1, 2, 1], [2, -1, -1]], "nearest_image_Å": 12.4, "means_over_directions_in_r²SCAN": {"optical_permittivity": 4.55, "static_permittivity": 17.6, "mean_longitudinal_optical_phonon_meV": 83}, "masses_of_one_band_and_valley_in_HSE06": {"electron": {"density_of_states": 1.6, "harmonic_mean": 1.3}, "hole": {"density_of_states": 3.1, "harmonic_mean": 2.7}}}, "notes_on_the_results": {"notes_with_values_in_HSE06_unless_they_name_another_method": ["This C_O–Li_i(+2) lies 0.06 eV above the lowest that was found at that charge, which lies on site 2 of O's 2 kinds (3 Hf at a mean 2.08 Å in the crystal). The level between the two charges' lowest states, which needs a change of site, is at 2.58 eV from the valence band's edge.", "C_O–Li_i(+2) is never the lowest charge (a negative U), by at least 0.05 eV: +5 and +1 are equal at 2.63 eV from the valence band's edge, though their lowest states and its own aren't all on one kind of site.", "When the lowest C_O–Li_i(+2) was given an electron, it relaxed to a state 0.49 eV above the lowest C_O–Li_i(+1), which lies on site 1 of O's 2 kinds (4 Hf at a mean 2.20 Å in the crystal)."]}, "run_times": ["HSE06 relaxation and search for lower electronic states in our DFT code, 4 runs (145 atoms): 34 to 45 s each on one H100.", "HSE06 in our DFT code: both charges' relaxations, the points of both curves, and the searches for lower electronic states (145 atoms): 263 s on one H100.", "HSE06 relaxation of the perfect supercell, and band edges in the primitive cell, in our DFT code (144 atoms): 19 s on one H200.", "HSE06 electron–phonon couplings with the band edges in our DFT code (145 atoms): 164 s on one H100.", "DD-r²SCAN in our DFT code: both charges' relaxations, the points of both curves, and the searches for lower electronic states (145 atoms): 302 s on one H100.", "DD-r²SCAN relaxation of the perfect supercell, and band edges in the primitive cell, in our DFT code (144 atoms): 17 s on one H200.", "HISS in our DFT code: both charges' relaxations, the points of both curves, and the searches for lower electronic states (145 atoms): 337 s on one H100.", "HISS relaxation of the perfect supercell, and band edges in the primitive cell, in our DFT code (144 atoms): 49 s on one H200.", "r²SCAN in our DFT code: both charges' relaxations, the points of both curves, and the searches for lower electronic states (145 atoms): 1,134 s on 32 vCPUs (AMD EPYC 9755).", "r²SCAN relaxation of the perfect supercell, and band edges in the primitive cell, in our DFT code (144 atoms): 20 s on 32 vCPUs (AMD EPYC)."]}